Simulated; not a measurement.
{"formula": "Ba2CaIn2O6", "space_group": "I4/mmm", "property": "large polarons", "method": {"name": "r²SCAN, by Fröhlich's model and Feynman's solution of it, from the band masses, the Born charges and the vibrations at Γ", "program": "dft", "known_error": "In our tests on six simple semiconductors and halides, the electrons' coupling lay within 20% of the value that follows from measurements in five (listed by Devreese, arXiv:cond-mat/0004497) and was half of it in CuCl (whose measured phonon we took from memory), and holes, edges of d or f bands and compounds of Pb, Bi or Po weren't tested."}, "notes": ["Spin–orbit coupling is left out. Where an edge is made of the levels of In, other than s levels, it can change that carrier's mass severalfold, and the other values change with the mass.", "Masses are in electron masses, at the polar phonons' energy from each band edge, and α is the Fröhlich coupling. The model leaves out short-range forces, which can trap a carrier whatever its α.", "Here k is in the reciprocal vectors of the cell that is given.", "The remaining notes are on the crystal's structure and ground state.", "The gap of an oxide of Zn, Cd, In or tetravalent Sn in r²SCAN is often half the real one."], "values": {"electron_frohlich_coupling": 2.0, "electron_polaron_binding_meV": 100, "electron_polaron_mass_m_e": 0.52, "hole_frohlich_coupling": null, "hole_polaron_binding_meV": null, "hole_polaron_mass_m_e": null, "mean_longitudinal_polar_phonon_meV": 49}, "structure": {"cell": {"a": 4.124, "c": 20.668}, "sites": [["Ba", "4e", 0, 0, 0.1803], ["Ca", "2a", 0, 0, 0], ["In", "4e", 0, 0, 0.4074], ["O", "4e", 0, 0, 0.3054], ["O", "8g", 0, 0.5, 0.0725]], "relaxed_in": "r²SCAN", "starting_structure": "a calculated one from the Open Quantum Materials Database"}, "ground_state": {"method": "r²SCAN", "program": "dft", "energy_above_hull_meV_per_atom": 35, "magnetic_order": "none"}, "notes_on_the_results": {"notes": ["ε∞ is 4.13 and ε₀ is 22.2, and 1/ε∞ − 1/ε₀, as a mean over directions, is 0.197. The longitudinal polar modes that screen most lie between 24 and 82 meV. One mean stands for them only roughly.", "Electrons, at Γ: the conductivity mass is 0.34, and α uses ⟨√m⟩² = 0.35. Summed over the polar modes, α is 2.00, and with a mean phonon of 49 meV the length √(ħ/2mω) is 15.0 Å. The polaron is bound by 100 meV, and its mass is 0.52.", "Holes, at the zone-boundary point k = (0.5, 0.5, 0.5): by our interpolation, one of their bands is flat, or curves the other way, in some direction, so no mass is given, and the model isn't applied.", "Each band within 0.12 eV of an edge is calculated out to 0.4 Å⁻¹ from it, and interpolated smoothly between the calculated directions. The conductivity mass is from the carriers' mean squared speed in those bands, by Boltzmann's weights. Their kT is set to two fifths of the phonons' energy, so that a parabolic band's current would be carried at that energy.", "For the coupling and the range of masses, a band is taken as a parabola in each direction, which understates α and the polaron's mass where it flattens further out. Where it doesn't reach the phonons' energy, the parabola is fitted where it comes nearest to that, and is rough. In the coupling, a split-off band counts by its Boltzmann factor at 300 K, or is left out if it's over 0.04 eV away and flat in some direction. A polaron's mass is the conductivity mass times the factor that Feynman's whole solution gives for the ellipsoid that best fits its band."]}, "run_times": {"this_property": ["r²SCAN DFPT Γ-point phonons, permittivity and Born charges with their ground state (11 atoms, 100 k-points, further k-points of its own for the field's response): 15 s on 16 vCPUs (AMD EPYC).", "r²SCAN single point with band energies, 2 runs (11 atoms, 64 k-points, bands at 49 k-points): 17 s each on 4 vCPUs (Intel Xeon).", "r²SCAN single point with band energies (11 atoms, 64 k-points, bands at 169 k-points): 45 s on 4 vCPUs (Intel Xeon).", "Together these used 9.3 vCPU-minutes."]}}